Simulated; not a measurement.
{"formula": "AuGaSb", "space_group": "P-1", "property": "Mössbauer parameters", "of": {"nucleus": "197Au"}, "method": {"name": "r²SCAN", "program": "dft", "known_error": "Those of linear gold(I) were 11 to 38% too small, and those of square-planar gold(III) up to 1.9 mm/s off, most of all where the measured one is near zero."}, "notes": ["Spin–orbit coupling is left out, which can move the gradients at and beside Au and Sb. In our tests it moved some heavy elements' by next to nothing, and Bi's in Bi₂Se₃ by over half.", "Where the asymmetry is near 1, the signs and Vzz's axis say little.", "The line was fitted to shifts from −1.47 to +2.45 mm/s, so one outside that range may be further off."], "caution": "The crystal's structure or ground state is in some doubt; see the notes after the results.", "structure": {"cell": {"a": 4.056, "b": 5.251, "c": 6.584, "alpha": 85.39, "beta": 76.92, "gamma": 89.44}, "sites": [["Au", "2i", 0.171, 0.4777, 0.2879], ["Ga", "2i", 0.3867, 0.774, 0.5427], ["Sb", "2i", 0.2715, 0.2108, 0.9419]], "relaxed_in": "r²SCAN", "starting_structure": "a calculated one from the Alexandria database"}, "values": {"sites": {"Au": {"isomer_shift_mm_per_s": null, "quadrupole_splitting_mm_per_s": -1.57, "Vzz_1e21_V_per_m2": -13.0, "asymmetry": 0.93, "Vzz_axis": "at 85° to its shortest bond (to Ga)"}}}, "ground_state": {"method": "r²SCAN", "program": "dft", "energy_above_hull_meV_per_atom": 121, "magnetic_order": "none"}, "notes_on_the_results": {"notes": ["The parameters are for atoms at rest. Velocities are for the γ ray of 77.3 keV. The splitting has the sign of eQVzz, for the ground level's tabulated quadrupole moment Q of +547 mb (Stone, IAEA, INDC(NDS)-0833, 2021).", "At Au the isomer shift comes out as +3.29 mm/s.", "By Löwdin's projections in the DFT code, Au's d orbitals hold 9.57 electrons, and dxy + dx²−y² − (dxz + dyz)/2 − dz² is +0.03, with z along the axis of Vzz. These counts move charge from anions to cations, so they compare only between sites with like neighbours, and to about 0.03 electron. A positive imbalance makes Vzz more positive, but uneven p orbitals, which aren't counted, often outweigh it.", "The isomer shift is against a source in Pt, from the density at the nucleus by a straight line that is fitted to the measured shifts of 12 sites. It misses those by nearly a fifth of their range, so the shift isn't given as a value.", "The remaining notes are on the crystal's structure and ground state.", "Another structure of this formula, one built by analogy with a form of AuTlSb, in space group Pna2_1, lies 27 meV per atom below the crystal."]}, "run_times": {"this_property": ["r²SCAN single point with electric field gradients (6 atoms, 2,992 k-points): 60 s on 16 vCPUs (Intel Xeon).", "r²SCAN single point with electric field gradients on a coarser k-mesh as a check (6 atoms, 1,456 k-points): 20 s on 16 vCPUs (Intel Xeon).", "r²SCAN single point (6 atoms, 650 k-points): 29 s on 16 vCPUs (Intel Xeon).", "Together these used 29 vCPU-minutes."]}}